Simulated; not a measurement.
{"formula": "Rb2NaYbF6", "space_group": "R-3", "property": "electric field gradients and quadrupole couplings", "method": {"name": "r²SCAN", "program": "dft", "known_error": "In our tests on 74 crystals, none a known magnet or with a U, 83 quadrupole couplings lay typically 10% from the measured ones, but small ones can be far off, and in four salts with nearly degenerate d orbitals Fe's Mössbauer splittings were mostly 1.6 to 3 times too large."}, "notes": ["The gradients are for atoms at rest. Vzz is the tensor's principal value of largest size. A coupling is the size of eQVzz/h, for the isotope's tabulated quadrupole moment Q (Stone, IAEA, INDC(NDS)-0833, 2021).", "Spin–orbit coupling is left out, which can move the gradients at and beside Yb. In our tests it moved some heavy elements' by next to nothing, and Bi's in Bi₂Se₃ by over half.", "The gradients are those of the magnetic state, whose order, uneven filling of the orbitals or slight distortion can give a site a gradient or an asymmetry that the structure's symmetry forbids. Where it makes a site's atoms differ, the largest is given. An NQR line leaves out the hyperfine field of that order, which would split it.", "The remaining notes are on the crystal's structure and ground state.", "r²SCAN binds trivalent Yb too weakly, by about 0.6 eV for each Yb atom beyond its usual error, and divalent YbCl₂ by 0.4, in our tests against measurement. It also puts Yb's filled 4f levels too high, which narrows the gap of a compound of divalent Yb or closes it.", "Beside the open 4f shell of trivalent Ce, Eu or Yb, the gap in r²SCAN usually opens at the 4f levels, and was 4 to 8 times too narrow in our tests on five oxides.", "With spin–orbit coupling a gap in r²SCAN is usually too narrow, so it needn't be nearer the real one than the gap without.", "r²SCAN can choose the wrong magnetic order, or give one to a crystal that really has none."], "caution": "The crystal's structure or ground state is in some doubt; see the notes after the results.", "structure": {"cell": {"a": 6.221, "c": 15.1}, "sites": [["Rb", "6c", 0, 0, 0.2489], ["Na", "3a", 0, 0, 0], ["Yb", "3b", 0, 0, 0.5], ["F", "18f", 0.0089, 0.4829, 0.247]], "relaxed_in": "r²SCAN", "starting_structure": "a guess, made by putting other elements into another crystal's structure, and relaxing or resizing it with learned potentials"}, "values": {"sites": {"Rb": {"Vzz_1e21_V_per_m2": 0.27, "asymmetry": 0.01, "isotope": "87Rb", "quadrupole_coupling_size_MHz": 0.877, "highest_NQR_line_MHz": 0.438}, "Na": {"Vzz_1e21_V_per_m2": 0.022, "asymmetry": 0.03, "Vzz_axis": "along c", "isotope": "23Na", "quadrupole_coupling_size_MHz": 0.056, "highest_NQR_line_MHz": 0.028}, "Yb": {"Vzz_1e21_V_per_m2": null}, "F": {"Vzz_1e21_V_per_m2": 1.18, "asymmetry": 0.25}}}, "ground_state": {"method": "r²SCAN", "program": "dft", "energy_above_hull_meV_per_atom": 0, "magnetic_order": "antiferromagnetic"}, "notes_on_the_results": {"notes": ["In 10²¹ V/m², Vzz comes out as −0.41 (asymmetry 0.13) at Yb. That isn't given as a value, since the f shell may be partly filled, and this calculation can't be relied on for which of its orbitals are filled.", "The remaining notes are on the crystal's structure and ground state.", "The crystal's relaxation began in space group I4/m with 10 atoms in the primitive cell, and didn't keep that symmetry."]}, "run_times": {"this_property": ["r²SCAN single point with electric field gradients (20 atoms, 108 k-points, spin-polarised): 76 s on 16 vCPUs (Intel Xeon)."]}}